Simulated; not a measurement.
{"formula": "RbSn2(PO4)3", "space_group": "R-3", "property": "Seebeck coefficient against doping and temperature", "of": {"carriers": "electrons"}, "method": {"name": "Boltzmann equation at a constant relaxation time, on r²SCAN's bands with spin–orbit coupling", "program": "The DFT code and BoltzTraP2 26.3.1", "known_error": "In our only tests with gaps over 1 eV in r²SCAN, on three oxides and TiCoSb, whose gaps reach 2.2 eV, it fell short of all 14 measured coefficients, typically by a third. Our checks add no k-points between the lines that a note describes, so a value can occasionally be off by several times what they show, above all where many bands cross near an edge, as in a supercell."}, "notes": ["Each mass is that of one parabolic band with as many electrons and the same conductivity or Seebeck coefficient.", "The values without an axis are for grains of all orientations side by side.", "While one sign of carrier conducts, the coefficient depends on how the relaxation time changes with energy, and not on its length. The second set of values has scattering in proportion to the density of states, which in doped crystals missed measurements by more, nearly always falling short, and sometimes had the wrong sign.", "The highest power factor is sought among the dopings of 10¹⁷ to 10²¹ per cm³ that give the coefficient the carriers' own sign, and leave the Fermi level within 0.5 eV of the gap.", "Doping only moves the Fermi level in the static crystal's bands, which is crude at 10²¹ per cm³. Phonon drag and polarons are left out, and whether the crystal can be so doped or so heated isn't calculated.", "The remaining notes are on the crystal's structure and ground state.", "The gap in r²SCAN is typically 20 to 30% too narrow, by our tests."], "caution": "Some of these results are doubtful; see the notes after them.", "values": {"net_doping_per_cm3": [1e+18, 1e+19, 1e+20, 1e+21], "seebeck_coefficient_microvolt_per_K": {"300 K": [-410, -219, -72, null], "600 K": [-500, -305, -129, null], "900 K": [-554, -357, -172, null]}, "seebeck_coefficient_with_scattering_by_density_of_states_microvolt_per_K": {"300 K": [-364, -177, -45, null], "600 K": [-452, -257, -90, null], "900 K": [-503, -306, -126, null]}, "seebeck_coefficient_by_axis_microvolt_per_K": {"a": {"300 K": [-410, -219, -71, null], "600 K": [-500, -304, -129, null], "900 K": [-554, -357, -172, null]}, "c": {"300 K": [-410, -219, -72, null], "600 K": [-500, -305, -129, null], "900 K": [-554, -357, -172, null]}}, "conductivity_over_relaxation_time_1e18_per_ohm_m_s": {"300 K": [0.053, 0.53, 5.0, null], "600 K": [0.051, 0.51, 4.9, null], "900 K": [0.049, 0.49, 4.7, null]}, "conductivity_over_relaxation_time_by_axis_1e18_per_ohm_m_s": {"a": {"300 K": [0.051, 0.51, 4.8, null], "600 K": [0.049, 0.49, 4.7, null], "900 K": [0.047, 0.47, 4.6, null]}, "c": {"300 K": [0.056, 0.56, 5.4, null], "600 K": [0.054, 0.54, 5.2, null], "900 K": [0.052, 0.52, 5.0, null]}}, "fermi_level_above_the_conduction_band_bottom_eV": {"300 K": [-0.06, 0.01, 0.14, null], "600 K": [-0.17, -0.05, 0.13, null], "900 K": [-0.31, -0.12, 0.1, null]}, "conductivity_mass_in_electron_masses": {"300 K": [0.53, 0.54, 0.56, null], "600 K": [0.55, 0.56, 0.58, null], "900 K": [0.58, 0.58, 0.6, null]}, "seebeck_mass_in_electron_masses": {"300 K": [0.52, 0.52, 0.53, null], "600 K": [0.53, 0.53, 0.53, null], "900 K": [0.53, 0.53, 0.54, null]}, "highest_power_factor_over_relaxation_time_1e10_W_per_m_K2_s": {"300 K": 3.0, "600 K": 8.2, "900 K": 14}, "doping_at_that_power_factor_per_cm3": {"300 K": 3e+19, "600 K": 9e+19, "900 K": 2e+20}, "seebeck_coefficient_at_that_power_factor_microvolt_per_K": {"300 K": -135, "600 K": -134, "900 K": -140}, "gap_of_these_bands_eV": 4.54}, "structure": {"cell": {"a": 8.332, "c": 24.115}, "sites": [["Rb", "3a", 0, 0, 0], ["Rb", "3b", 0, 0, 0.5], ["Sn", "6c", 0, 0, 0.1493], ["Sn", "6c", 0, 0, 0.3443], ["P", "18f", 0.0017, 0.2894, 0.2505], ["O", "18f", 0.0299, 0.8265, 0.0955], ["O", "18f", 0.0392, 0.2174, 0.1965], ["O", "18f", 0.0743, 0.8557, 0.3964], ["O", "18f", 0.0896, 0.8593, 0.7042]], "relaxed_in": "r²SCAN", "starting_structure": "a measured one from the Crystallography Open Database"}, "ground_state": {"method": "r²SCAN", "program": "dft", "energy_above_hull_meV_per_atom": 0, "magnetic_order": "none"}, "notes_on_the_results": {"notes": ["The bands have a gap of 4.54 eV, against a gap of 4.54 eV without spin–orbit coupling.", "Within 0.3 eV of their bottom, the conduction bands have minima at Γ (one valley).", "The sums count the calculated bands' states within 1.2 eV of the band edges, with BoltzTraP2's limit on the Fermi function's argument (fd._FD_XMAX) set to 60. For the second set, our script finds the mean squared velocity at each energy in bins of 0.005 meV, on up to eight randomly shifted k-meshes.", "BoltzTraP2 interpolated the bands from 361 k-points that symmetry leaves distinct, and misses further points near the edges by about 1 meV. The crystal's lattice planes lie up to 8.0 Å apart, so each k-point near a band edge was put on a line of 16 across the zone, at right angles to those planes. As a check, the sums were repeated with lines of half as many, and with a Fourier series that is smoother from one line to the next, each time with other random shifts. That changes the given tables of Seebeck coefficients and conductivities by 1% or less, with a coefficient's size taken as at least 86 μV/K and at most 500.", "A null Seebeck coefficient at one doping is where the Fermi level would lie over 0.5 eV beyond the gap, which wasn't calculated."]}, "run_times": {"this_property": ["r²SCAN+SOC single point with band energies, 3 runs (36 atoms, 25 k-points): from 21 s (bands at 3 k-points) to 99 s (bands at 59 k-points) on 16 vCPUs (Intel Xeon), summing to 2.8 min.", "r²SCAN+SOC single point with band energies, 2 runs (36 atoms, 25 k-points): 93 s (bands at 159 k-points) and 4.7 min (bands at 160 k-points) on 16 vCPUs (Intel Xeon).", "BoltzTraP2, band interpolation and Boltzmann transport, 3 runs (36 atoms, 20 bands): from 16 s (361 irreducible k-points) to 23 s (181 irreducible k-points) on 4 vCPUs (AMD EPYC), summing to 59 s.", "BoltzTraP2, band interpolation and search for valleys (36 atoms, 20 bands, 48 irreducible k-points): 2 s on 4 vCPUs (AMD EPYC).", "Together these used 2.5 vCPU-hours."]}}